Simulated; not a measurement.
{"formula": "GaF3", "space_group": "R-3c", "property": "doping limits", "method": {"name": "r²SCAN supercells of the charged native defects, at one k-point, corrected for their size, and set against HSE06's band edges", "program": "VASP 6.6.1, with our DFT code for the band edges and the permittivity, and pydefect 0.10.1 for the correction", "known_error": "Where two crystals' limits differed by 0.75 eV or more, the one with the lower value had reached the higher measured carrier density in 26 of 26 p-type pairs, mostly against three oxides, and 36 of 47 n-type ones, and in wide gaps the limits can be too hopeful by 0.7 eV or more."}, "notes": ["The limits are from vacancies of Ga and F; interstitial Ga and F; the antisites F on Ga and Ga on F. Net charges are in brackets, with any spin. With its electrons paired, each is taken at its usual charges, or, if it has none, at growing charges of both signs, up to one that is too great for it, and beyond 4 only as far as its ions' full charges lead. Unpaired electrons are tried where one of those states has a level for them. A listed state needn't be the defect's stable one anywhere in the gap, and at a high charge may include carriers that the host traps beside it. The supercell has 64 atoms, and its images lie 9.9 Å apart. There, at one mean-value k-point, away from Γ, VASP relaxed 45 defect structures with PBEsol, and then, with r²SCAN, each defect's best at each charge that it held. A relaxation stops, often at its first step in the second functional, once it is predicted to gain under 4 meV more in the first or 8 meV in the second, and that gain is counted. One that runs out of steps may have up to 50 meV left. The size correction (after Kumagai and Oba) uses a static permittivity of 5.8 to 6.6 by axis.", "A limit is the Fermi level at which the first of these native defects costs nothing, and says nothing of whether a dopant dissolves or is shallow. The growth may be as rich in F as the element is at 0 K, and isn't limited by the hot gas.", "The remaining notes are on the crystal's structure and ground state.", "The gap of a halide in r²SCAN is typically 25 to 35% too narrow, by our tests."], "caution": "Some of these results are doubtful; see the notes after them.", "values": {"host_band_gap_eV": 7.75, "p_type_limit_above_valence_band_eV": 0.47, "n_type_limit_below_conduction_band_eV": -0.5, "growth_for_these_limits": "the best for each doping", "are_only_lower_bounds": true}, "structure": {"cell": {"a": 4.936, "c": 13.1}, "sites": [["Ga", "6b", 0, 0, 0], ["F", "18e", 0.3805, 0, 0.25]], "relaxed_in": "r²SCAN", "starting_structure": "a measured one from the Crystallography Open Database"}, "ground_state": {"method": "r²SCAN", "program": "our DFT code", "energy_above_hull_meV_per_atom": 0, "magnetic_order": "none"}, "notes_on_the_results": {"notes": ["Aligned by the mean electrostatic potential, HSE06's valence-band top lies 1.13 eV below r²SCAN's, and its conduction-band bottom 0.41 eV above r²SCAN's, whose gap is 6.21 eV with the supercell's settings. The chemical potentials are bounded by the crystal's competing phases, calculated in our DFT code with r²SCAN at 0 K. Any lower form of its own formula is ignored.", "p-type limit: 0.47 eV, counted from the valence-band top into the gap. With the Fermi level there, the F vacancy (+) costs nothing. This is in the growth that favours p-type doping most, with chemical potentials, counted from the elements at 0 K, of −11.61 eV for Ga and 0.00 eV for F, in equilibrium with F₂.", "In that growth, with the Fermi level at the valence-band top, the formation energies, in the order in which the donors would pin it, are −0.47 eV for the F vacancy (+), −1.14 eV for interstitial Ga (3+), −0.22 eV for interstitial F (+), −0.21 eV for Ga on F (4+), 1.25 eV for F on Ga (2+, spin 1), 4.27 eV for Ga on F (3+, spin 1/2), 3.83 eV for interstitial Ga (2+, spin 1/2), 6.96 eV for Ga on F (2+), 8.56 eV for interstitial Ga (+) and 12.85 eV for Ga on F (+, spin 1/2). Around the F vacancy (+), its 2 nearest Ga (at first 1.89 Å away) move about 0.3 Å outwards.", "n-type limit: −0.50 eV, counted from the conduction-band bottom into the gap, and so inside the band. Only with the Fermi level there would the F vacancy (−) and the Ga vacancy (3−) cost nothing. In a gap this wide, the error in that edge leaves it open whether n-type doping is hindered. This is in the growth that favours n-type doping most, with chemical potentials, counted from the elements at 0 K, of −1.41 eV for Ga and −3.40 eV for F.", "In that growth, with the Fermi level at the conduction-band bottom, the formation energies, in the order in which the acceptors would pin it, are 0.50 eV for the F vacancy (−), 1.49 eV for the Ga vacancy (3−), 3.74 eV for F on Ga (4−), 1.06 eV for interstitial F (−), 5.81 eV for F on Ga (3−, spin 1/2), 4.69 eV for the Ga vacancy (2−, spin 1/2), 5.83 eV for Ga on F (2−), 8.27 eV for F on Ga (2−), 5.04 eV for Ga on F (−, spin 1/2) and 12.23 eV for F on Ga (−, spin 1/2). Where a defect costs more at a greater charge, by these energies it never takes that charge with the Fermi level in the gap. Around the F vacancy (−), its 2 nearest Ga (at first 1.89 Å away) move about 0.55 Å inwards.", "HSE06 often falls short in a gap this wide. DD-RSH-CAM, a hybrid whose exact exchange follows the crystal's screening in r²SCAN, puts the band edges 12.1 eV apart, by our DFT code and without spin–orbit coupling. With its edges in place of HSE06's, the same defects would give a p-type limit of 3.58 eV and an n-type limit of 0.72 eV. That can't be trusted across so large a difference, but the limits from HSE06 are probably too hopeful.", "F on Ga (4+) and F on Ga (3+) are left out, since each doesn't hold that charge here, and takes electrons from the valence band or from distant atoms. Ga on F (4−) and Ga on F (3−) are left out, since each doesn't hold that charge here, and gives electrons to the conduction band or to distant atoms. F on Ga (+) is left out, since it gave no energy, so a limit may in truth lie deeper in the gap. Whether a defect holds a charge was tested only in PBEsol or r²SCAN, so a state that is left out might be held with the Fermi level between r²SCAN's band edge and HSE06's. Both limits lie beyond r²SCAN's own band edges, so such a state could pin the Fermi level sooner.", "A self-trapped hole in the perfect crystal, which isn't counted here, costs nothing with the Fermi level 1.77 eV above the valence-band top, so by this method it pins the Fermi level there first.", "A separate study of interstitial Ga found a state at a charge of +3 that isn't counted here. In the same growth it would put the p-type limit at 0.74 eV, so the one that is given may be too hopeful."]}, "run_times": {"this_property": ["Our DFT code, r²SCAN single point (8 atoms, 100 k-points): 3 s on 4 vCPUs (AMD EPYC 9R45).", "Our DFT code, HSE06 single point with band energies (8 atoms, 4×4×4 k-mesh, bands at 2 k-points): 14 s on 16 vCPUs (Intel Xeon).", "Our DFT code, r²SCAN single point with band energies (8 atoms, 6×6×6 k-mesh, bands at 4 k-points): 5 s on 4 vCPUs (Intel Xeon).", "Our DFT code, r²SCAN DFPT Γ-point phonons, permittivity and Born charges with their ground state (8 atoms, 100 k-points, further k-points of its own for the field's response): 25 s on 4 vCPUs (AMD EPYC).", "pydefect, finite-size charge corrections, 66 runs: 1 to 3 s each on 4 vCPUs, summing to 2.2 min.", "Our DFT code, r²SCAN DFPT permittivity and Born charges with their ground state (8 atoms, 100 k-points, further k-points of its own for the field's response): 12 s on 4 vCPUs (AMD EPYC).", "Our DFT code, RPA@r²SCAN dielectric matrix at one q-point with its ground state (8 atoms, 9 k-points, 827 empty bands, 150 eV screening cutoff): 20 s on 4 vCPUs (Intel Xeon).", "Our DFT code, DD-RSH-CAM single point (8 atoms, 4×4×4 k-mesh): 7 s on 16 vCPUs (AMD EPYC).", "Our DFT code, DD-RSH-CAM's screened stand-in single point with band energies (8 atoms, 4×4×4 k-mesh, bands at 2 k-points): 19 s on 16 vCPUs (Intel Xeon).", "Its runs, timed or not, include those on the perfect crystal, and any on an element, but not those behind its hull of competing phases."]}}